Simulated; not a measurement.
{"material": "P2₁3 PdGa(111) on I4₁/amd Sn(101)", "family": "joints between two conductors", "design": {"substrate": "Sn", "film": "PdGa", "fit": 1}, "method": "One abrupt interface between two stoichiometric slabs in vacuum, at 0 K, with the film strained to the substrate. Indices are on the axes of each space group's standard setting. Each crystal was relaxed beforehand in r²SCAN+rVV10 in VASP. The learned potential PET-MAD ranked its faces and endings, and with D3 chose the arrangement, and but for magnetic metals and some other magnets set the film's thinning and inner displacements and each slab's far face, which DFT holds as they are. r²SCAN+rVV10 in our DFT code (PAW, 480 eV, dipole correction) relaxed up to 6 Å on each side of the interface, and the same atoms of each slab alone, for up to three pairs of endings. The values are those of the pair whose joined cell has the lowest energy in that DFT, once their unlike far faces are allowed for. The joined cells have the same atoms, and what one far face costs more than another is taken from single points of the same method, on slabs as wide as one repeat of the ending, which have those far faces, as the potential relaxed them, under the same top. A pair whose interface has other shares of the elements can't be compared in that way. It is placed by its work of separation less the cost of its two cuts, which is the potential's with the bare slabs' gain in DFT taken off, against a pair that differs from it in nothing else, and where two do, against the one that puts it further forward.", "check_against_measurements": {"summary": "The works were compared with published values for 30 pairs. The 6 pairs of solid elements, whose values rest on estimated surface energies, were 0.27 J/m² off (root mean square), but the 24 of a metal on a carbide, nitride or boride, mostly measured as liquid drops and then raised by 28% (the median by which the solid metals' calculated surface energies exceed their liquids' measured surface tensions), were 1.3 J/m² too high on average, and their differences hardly beat predicting none (1.15 against 1.26 J/m²). The work functions of 41 faces, nearly all of elements, were 0.31 eV off, and 0.11 eV too low on average. Works between other compounds, and the distance, are unchecked. About a fifth of the library was added after this comparison: most of its magnets, ordered alloys and semimetals, every crystal of over 24 atoms, and those with Pr, Nd or a noble gas.", "properties": {"work of separation": {"bar": "missed, with an error in a change of 1.18 J/m², against a bar of 0.45 and 1.44 for predicting no change", "least_change_taken_as_resolved": "1.45 J/m²"}, "contact potential": {"bar": "missed, with an error in a change of 0.41 eV, against a bar of 0.30 and 0.82 for predicting no change", "least_change_taken_as_resolved": "0.45 eV"}}}, "warnings": ["Nothing tests how far the two crystals would react in time, or whether this interface could be grown. Other faces, endings or oxygen contents can give very different values."], "caution": "Some of these results are doubtful; see the notes after them.", "substrate": {"formula": "Sn", "space_group": "I4_1/amd", "lattice_lengths_A": [5.836, 5.836, 3.185], "face": "(101)", "cells_in_the_ending": 1, "outer_planes_before_relaxing": "Sn, Sn at 0.7 Å, Sn at 2.8 Å", "bare_work_function_eV": 4.11}, "film": {"formula": "PdGa", "space_group": "P2_13", "lattice_lengths_A": [4.889, 4.889, 4.889], "face": "(111)", "cells_in_the_ending": 1, "outer_planes_before_relaxing": "Pd₃, Ga₃ at 0.8 Å, PdGa at 1.8 Å, Pd₃ at 2.8 Å", "on_the_relaxed_bare_face": "each element's outermost atom lies at a depth of 0.0 Å for Pd and 0.6 Å for Ga", "note": "The lattice lengths are the unstrained crystal's, and the bare levels the strained film's.", "bare_work_function_eV": 4.79}, "fit": "2 cells of PdGa(111) on 4 of Sn(101), with [10-1] along [10-1], in 77.6 Å² and 120 atoms; the film is strained by −2.5% and −3.8% in the plane and +3.7% along its normal", "values": {"work_of_separation_J_per_m2": 2.01, "shortest_distance_across_A": 2.63, "contact_potential_eV": 0.68}, "standard_errors": {}, "definitions": {"work_of_separation_J_per_m2": "The energy to part the interface into two relaxed slabs, with the film still strained.", "shortest_distance_across_A": "The shortest distance between an atom of the substrate and one of the film.", "contact_potential_eV": "The film's work function less the substrate's, on the bare faces that join."}, "search": ["the learned potential PET-MAD, with D3's dispersion, relaxed 48 placings of 3 pairs of endings, and has a work of separation of 2.14 J/m² for this one", "Sn ends, before relaxing and in one cell of its face, in Sn, Sn at 0.7 Å, Sn at 2.8 Å", "PdGa ends, before relaxing and in one cell of its face, in Pd₃, Ga₃ at 0.8 Å, PdGa at 1.8 Å, Pd₃ at 2.8 Å", "PdGa is chiral, and the search may have laid it in either hand"], "other_endings": ["in the same DFT with PdGa ending in Ga, Pd₃ at 0.9 Å, Ga₃ at 1.8 Å, PdGa at 2.7 Å, which ranks 0.09 J/m² behind: contact potential +0.59 eV and work of separation 1.89 J/m², with a bare work function of 4.69 eV for PdGa and Pd–Sn nearest across (its joined cell's furthest atom, of Sn, moved 1.51 Å; less sure, for a rearranged joined cell)", "in the same DFT with PdGa ending in PdGa, Pd₃ at 1.2 Å, Ga₃ at 2.1 Å, PdGa at 3.0 Å, which ranks 0.17 J/m² behind: contact potential +0.33 eV and work of separation 2.25 J/m², with a bare work function of 4.44 eV for PdGa and Pd–Sn nearest across (its joined cell's furthest atom, of Sn, moved 1.72 Å; less sure, for a rearranged joined cell)"], "bonding": "shortest distance across 2.63 Å (Pd–Sn, the film's atom first); contacts within 1.17 times their covalent radii and 0.7 Å of both atoms' shortest: Pd–Sn 23.2 per nm² at 2.63–3.05 Å, Ga–Sn 2.6 per nm² at 2.84–2.91 Å", "structure": {"cell_A": [[4.997, 4.386, 0.0], [-7.701, 8.773, 0.0], [0.0, 0.0, 40.32]], "symbols": "Sn Sn Sn Sn Sn Sn Sn Sn Sn Sn Sn Sn Sn Sn Sn Sn Sn Sn Sn Sn Sn Sn Sn Sn Sn Sn Sn Sn Sn Sn Sn Sn Sn Sn Sn Sn Sn Sn Sn Sn Ga Pd Ga Ga Ga Pd Pd Pd Ga Pd Ga Ga Ga Pd Pd Pd Ga Pd Ga Ga Ga Pd Pd Pd Ga Pd Ga Ga Ga Pd Pd Pd Ga Pd Ga Ga Ga Pd Pd Pd Ga Pd Ga Ga Ga Pd Pd Pd Ga Pd Ga Ga Ga Pd Pd Pd Ga Pd Ga Ga Ga Pd Pd Pd Ga Pd Ga Ga Ga Pd Pd Pd Ga Pd Ga Ga Ga Pd Pd Pd", "substrate_atoms": 40, "positions_from_the_learned_potential_A": [[0.68, 8.36, 6.54], [-2.13, 5.89, 7.15], [-0.43, 7.38, 9.21], [-3.21, 4.95, 9.87], [-1.56, 6.4, 12.0], [0.66, 8.34, 12.7], [-2.68, 5.34, 14.72], [-0.53, 7.34, 15.38], [-3.96, 4.62, 17.46], [-1.53, 6.27, 17.91], [-3.74, 8.36, 6.54], [-1.56, 10.27, 7.15], [-4.86, 7.38, 9.21], [-2.64, 9.33, 9.87], [-0.98, 10.79, 12.0], [-3.77, 8.34, 12.7], [-2.1, 9.81, 14.88], [-4.86, 7.35, 15.39], [-4.12, 8.25, 18.21], [-1.65, 10.02, 18.17], [-3.17, 12.75, 6.54], [-5.98, 10.27, 7.15], [-4.28, 11.77, 9.21], [-7.06, 9.33, 9.87], [2.29, 2.01, 12.0], [4.51, 3.95, 12.7], [0.99, 0.92, 15.07], [-4.46, 11.61, 15.24], [-3.22, 12.66, 17.79], [1.65, 1.75, 18.24], [0.11, 3.97, 6.54], [2.29, 5.89, 7.15], [-1.01, 3.0, 9.21], [1.21, 4.95, 9.87], [2.87, 6.4, 12.0], [0.08, 3.95, 12.7], [1.69, 5.4, 14.82], [-1.2, 2.92, 15.63], [0.72, 4.38, 17.48], [2.5, 6.64, 18.61], [-0.26, 9.63, 33.78], [-1.47, 5.98, 33.12], [0.72, 7.01, 32.63], [2.87, 5.17, 32.64], [-1.65, 3.55, 32.63], [-3.63, 4.86, 31.64], [0.61, 4.65, 31.64], [-1.39, 8.43, 31.64], [-1.46, 5.98, 30.66], [2.31, 6.71, 30.38], [-0.53, 3.37, 29.65], [0.31, 8.06, 29.66], [2.16, 4.3, 29.65], [0.17, 5.6, 28.71], [-1.98, 7.58, 28.71], [-2.6, 4.75, 28.71], [2.32, 6.71, 27.79], [-0.26, 9.63, 27.5], [-3.1, 6.28, 26.72], [-0.9, 4.41, 26.72], [-0.39, 7.22, 26.72], [-1.05, 1.93, 25.81], [-3.19, 3.94, 25.81], [1.2, 5.49, 25.81], [-0.24, 9.62, 24.89], [-1.45, 5.96, 24.61], [0.7, 7.01, 23.78], [2.87, 5.14, 23.8], [-1.62, 3.58, 23.79], [-3.61, 4.87, 22.88], [0.59, 4.65, 22.86], [-1.36, 8.38, 22.92], [-1.45, 5.98, 21.95], [2.32, 6.7, 21.68], [-0.54, 3.38, 20.83], [0.32, 8.04, 20.84], [2.19, 4.31, 20.85], [0.2, 5.59, 19.94], [-2.02, 7.7, 20.05], [-2.62, 4.76, 19.98], [1.09, 3.05, 33.78], [-2.82, 12.56, 33.12], [-5.63, 9.21, 32.63], [-3.48, 7.37, 32.64], [-3.0, 10.13, 32.63], [2.72, 2.66, 31.64], [-5.74, 6.85, 31.64], [-0.04, 1.85, 31.64], [-2.81, 12.56, 30.66], [-4.04, 8.9, 30.38], [-1.89, 9.95, 29.65], [1.66, 1.48, 29.66], [-4.18, 6.5, 29.65], [-6.18, 7.79, 28.71], [-0.63, 1.0, 28.71], [-3.95, 11.33, 28.71], [-4.03, 8.91, 27.79], [1.1, 3.05, 27.5], [3.25, 4.09, 26.72], [-2.25, 10.99, 26.72], [-6.74, 9.42, 26.72], [-2.4, 8.51, 25.81], [-4.55, 10.52, 25.81], [-5.15, 7.68, 25.81], [1.09, 3.07, 24.88], [-2.82, 12.56, 24.62], [-5.68, 9.22, 23.83], [-3.46, 7.29, 23.83], [-2.96, 10.15, 23.83], [2.74, 2.69, 22.94], [-5.76, 6.84, 22.94], [-0.04, 1.84, 22.89], [-2.82, 12.55, 21.99], [-4.04, 8.86, 21.8], [-1.96, 9.99, 21.04], [-6.0, 10.15, 21.04], [-4.2, 6.51, 20.85], [-6.18, 7.73, 19.95], [-0.54, 1.02, 20.0], [-4.0, 11.29, 20.03]], "relaxed_positions_A": [[0.68, 8.36, 6.54], [-2.13, 5.89, 7.15], [-0.43, 7.38, 9.21], [-3.21, 4.95, 9.87], [-1.56, 6.4, 12.0], [0.66, 8.34, 12.7], [-2.73, 5.32, 14.78], [-0.55, 7.32, 15.36], [-3.99, 4.52, 17.46], [-1.58, 6.23, 17.9], [-3.74, 8.36, 6.54], [-1.56, 10.27, 7.15], [-4.86, 7.38, 9.21], [-2.64, 9.33, 9.87], [-0.98, 10.79, 12.0], [-3.77, 8.34, 12.7], [-2.09, 9.82, 14.89], [-4.85, 7.34, 15.38], [-4.14, 8.21, 18.22], [-1.62, 9.98, 18.17], [-3.17, 12.75, 6.54], [-5.98, 10.27, 7.15], [-4.28, 11.77, 9.21], [-7.06, 9.33, 9.87], [2.29, 2.01, 12.0], [4.51, 3.95, 12.7], [1.02, 0.92, 15.05], [-4.43, 11.6, 15.23], [-3.15, 12.67, 17.79], [1.72, 1.78, 18.23], [0.11, 3.97, 6.54], [2.29, 5.89, 7.15], [-1.01, 3.0, 9.21], [1.21, 4.95, 9.87], [2.87, 6.4, 12.0], [0.08, 3.95, 12.7], [1.71, 5.38, 14.85], [-1.14, 2.92, 15.51], [0.67, 4.35, 17.45], [2.47, 6.58, 18.6], [-0.27, 9.63, 33.8], [-1.48, 5.99, 33.14], [0.71, 7.02, 32.65], [2.86, 5.18, 32.66], [-1.66, 3.56, 32.65], [-3.64, 4.86, 31.66], [0.59, 4.66, 31.66], [-1.4, 8.44, 31.66], [-1.47, 5.99, 30.68], [2.3, 6.71, 30.4], [-0.54, 3.37, 29.67], [0.3, 8.07, 29.68], [2.15, 4.31, 29.67], [0.16, 5.6, 28.73], [-1.99, 7.59, 28.73], [-2.61, 4.76, 28.73], [2.31, 6.72, 27.81], [-0.27, 9.64, 27.52], [-3.11, 6.29, 26.74], [-0.91, 4.41, 26.74], [-0.4, 7.23, 26.74], [-1.06, 1.94, 25.83], [-3.2, 3.94, 25.83], [1.19, 5.49, 25.83], [-0.25, 9.63, 24.9], [-1.47, 5.97, 24.59], [0.69, 7.01, 23.8], [2.87, 5.14, 23.82], [-1.64, 3.58, 23.8], [-3.63, 4.86, 22.88], [0.6, 4.65, 22.87], [-1.39, 8.4, 22.93], [-1.46, 5.98, 21.97], [2.3, 6.71, 21.64], [-0.55, 3.38, 20.86], [0.31, 8.03, 20.86], [2.19, 4.33, 20.89], [0.16, 5.57, 19.93], [-2.01, 7.69, 20.04], [-2.63, 4.78, 19.99], [1.08, 3.05, 33.8], [-2.83, 12.57, 33.14], [-5.64, 9.21, 32.65], [-3.49, 7.37, 32.66], [-3.01, 10.14, 32.65], [2.71, 2.67, 31.66], [-5.75, 6.85, 31.66], [-0.05, 1.86, 31.66], [-2.82, 12.57, 30.68], [-4.05, 8.91, 30.4], [-1.9, 9.95, 29.67], [1.65, 1.49, 29.68], [-4.19, 6.5, 29.67], [-6.19, 7.8, 28.73], [-0.64, 1.01, 28.73], [-3.96, 11.34, 28.73], [-4.04, 8.91, 27.81], [1.09, 3.06, 27.52], [3.24, 4.1, 26.74], [-2.26, 10.99, 26.74], [-6.75, 9.42, 26.74], [-2.41, 8.52, 25.83], [-4.56, 10.52, 25.83], [-5.16, 7.68, 25.83], [1.09, 3.07, 24.9], [-2.83, 12.57, 24.61], [-5.68, 9.22, 23.84], [-3.46, 7.31, 23.84], [-2.97, 10.16, 23.85], [2.73, 2.68, 22.95], [-5.75, 6.84, 22.94], [-0.06, 1.86, 22.92], [-2.81, 12.56, 22.01], [-4.06, 8.87, 21.75], [-1.97, 9.99, 21.05], [-6.03, 10.18, 21.04], [-4.2, 6.52, 20.9], [-6.21, 7.71, 19.94], [-0.54, 1.02, 19.99], [-4.01, 11.34, 20.05]], "largest_force_eV_per_A": 0.026}, "notes_on_the_results": {"warnings": ["The pairs of endings don't all have the same shares of the elements at their interfaces. Between those that differ, the true order depends on the elements' chemical potentials, which the ranking leaves out.", "The comparison with measurements ranked the pairs of endings by their works of separation less the learned potential's costs of cutting their faces, and wasn't repeated with this ranking."]}, "run_times": ["structure search with the learned potential PET-MAD and D3 (120 atoms): 239 s on 16 vCPUs (AMD EPYC).", "r²SCAN+rVV10 relaxation of a slab in our DFT code, 7 runs (40 to 120 atoms): 81 to 1,214 s each on 16 vCPUs (AMD EPYC, Intel Xeon).", "r²SCAN+rVV10 single point of a slab in our DFT code, 3 runs (120 atoms): 197 to 576 s each on 60 vCPUs (AMD EPYC, Intel Xeon).", "r²SCAN+rVV10 single point of a slab in our DFT code, 4 runs (40 to 80 atoms): 63 to 361 s each on 16 vCPUs (AMD EPYC, Intel Xeon).", "r²SCAN+rVV10 single points of two or three slabs that differ in their far faces, for the ranking, in our DFT code (40 to 48 atoms): 164 s on 16 vCPUs (Intel Xeon)."]}